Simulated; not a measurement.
{"formula": "Ca3Ag2Ge4", "space_group": "C2/m", "property": "plasma frequency and Fermi velocity", "method": {"name": "r²SCAN", "program": "The DFT code and BoltzTraP2 26.3.1", "known_error": "In our tests on 28 metals, its plasma frequencies missed the measured ones by 13% in the median and were mostly too high, most of all in the magnets Fe and FeSn, at 1.7 and 2.6 times the measured."}, "notes": ["BoltzTraP2 interpolated the bands from 326 irreducible k-points. The sums over the Fermi surface are at 300 K, without spin–orbit coupling. The plasma frequency is Drude's, unscreened. All electrons are taken to have one mean free path λ, which isn't calculated. Correlations that make electrons heavier are left out."], "values": {"plasma_frequency_eV": 3.25, "rms_fermi_velocity_1e5_m_per_s": 4.89, "resistivity_times_mean_free_path_1e-16_ohm_m2": 24.1, "lowest_plasma_frequency_eV": 2.04, "highest_plasma_frequency_eV": 4.03, "resistivity_times_mean_free_path_along_best_axis_1e-16_ohm_m2": 16.6, "resistivity_times_mean_free_path_along_worst_axis_1e-16_ohm_m2": 50.7}, "structure": {"cell": {"a": 11.012, "b": 4.367, "c": 8.619, "beta": 105.88}, "sites": [["Ca", "2a", 0, 0, 0], ["Ca", "4i", 0.3726, 0, 0.306], ["Ag", "4i", 0.321, 0, 0.6525], ["Ge", "4i", 0.0793, 0, 0.4194], ["Ge", "4i", 0.288, 0, 0.943]], "relaxed_in": "r²SCAN", "starting_structure": "a calculated one from the Alexandria database"}, "ground_state": {"method": "r²SCAN", "program": "dft", "energy_above_hull_meV_per_atom": 42, "magnetic_order": "none"}, "notes_on_the_results": {"notes": ["The plasma frequency is 4.03 eV along b, 3.37 at 9° from a and 2.04 at 9° from the normal to the ab plane, with a root mean square of 3.25. On their own k-mesh, these sums have 0.38 states per eV and atom at the Fermi level.", "The resistivity times λ is 16.6 × 10⁻¹⁶ Ω m² along b, 22.5 at 9° from a and 50.7 at 9° from the normal to the ab plane, with a harmonic mean of 24.1."]}, "run_times": {"this_property": ["r²SCAN single point with band energies, 3 runs (9 atoms, 240 k-points): from 14 s (bands at 128 k-points) to 21 s (bands at 320 k-points) on 16 vCPUs (AMD EPYC), summing to 54 s.", "BoltzTraP2, band interpolation and Boltzmann transport, 2 runs (9 atoms, 5 bands): 4 s (128 irreducible k-points) and 4 s (326 irreducible k-points) on 4 vCPUs (AMD EPYC).", "Together these used 15 vCPU-minutes."]}}